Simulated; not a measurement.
{"title": "A matched pair for the selective deposition of Mn: Mn(EtCp)₂, with no inhibitor, on TiN(100) and on Si₃N₄", "precursor": "Mn(EtCp)₂ [bis(ethylcyclopentadienyl)manganese]", "co-reactant": "H₂ [hydrogen]", "series": ["Selective deposition: each precursor, with no inhibitor, on two surfaces. The first is bare TiN(100), and the second is amorphous Si₃N₄ with 4.3 NH₂ and 4.3 NH per nm²"], "method": "Plane-wave PAW DFT, on periodic slabs. Learned potentials quenched any glass and proposed the poses and paths, and r²SCAN+rVV10 refined the lowest, so it gives the structures, bond lengths and charges. The other functionals' energies are single points on those structures, with hybrids only where the slab has a gap. A lower pose or path may exist, and only a few sorts of first reaction were searched.", "known_errors": "Such calculations failed our test of whether they predict a measured selectivity. A kinetic rule, which we fixed beforehand, turned their energies into a call of growth on one surface, on the other, or with no selectivity. It was right for 22 of 50 published cases (44%), where always saying “no selectivity” is right for 25. Of the 25 selective cases it got 6 and had 3 backwards, and it called 9 of the other 25 selective. Where all the functionals agreed it was right for 19 of 38. On 24 further cases it got 11, as does that same guess. This tests the slabs, the energies and that rule together, and says nothing of any one energy's accuracy. The simpler comparisons of rates that are given here weren't tested themselves, and neither they nor the methods' agreement should be read as a forecast of whether or where a film grows. Each surface is one small, ideal patch, which is taken to stay as it is. A rate is that of the most reactive site that was found, however scarce, so a face with few such sites can seem as reactive as one with many. Steps, grain boundaries, dirt, later reactions, the precursor's decomposition in the gas and the growth of nuclei are left out, so a ratio of first steps' rates isn't a film's selectivity. This method's transition states missed our check against measurements: r²SCAN+rVV10 put 18 of 19, mostly of small molecules on silicon and metals, lower against the gas than experiments do, and was off by 0.38 eV on average (76% of their mean size, or 3.7 decades in a rate at 250 °C), and rev-vdW-DF2 by 0.30 eV (59%). A second check judged r²SCAN+rVV10's mean errors by pass marks that we fixed beforehand. Its measurements are mostly of small molecules, and its desorptions mostly of weakly bound ones, near 200 K. The 55 free-energy barriers to desorption from metals were 22% off, mostly too high, which passes, but is no better than guessing one value for all (rev-vdW-DF2 was 30% off, mostly too low, and misses). Without Au and Ag r²SCAN+rVV10's error is 32%, which would miss. The 31 on bare oxides and graphite were 18% off, which passes (rev-vdW-DF2 was 29% off, and misses). The 20 prefactors of desorption were 1.5 decades off, mostly too high, which only just passes, but is no better than guessing one value for all. The 16 free-energy barriers to a first reaction on metals were 26% off, mostly too low, which misses (rev-vdW-DF2 was 26% off, mostly too low, and misses). The 14 free-energy barriers to a layer's decomposition on metals were 51% off, mostly too high, which misses, and is no better than guessing one value for all (rev-vdW-DF2 was 50% off, and misses). The worst was four times too high, in a perfect layer that left its fragments no free site, and 3 more layers gave no value. The 10 chances that a precursor reacts at a collision were 4.2 decades off, too high in 8, which misses, and is no better than guessing one value for all (rev-vdW-DF2 was 4.0 decades off, too high in 8, and misses). About half of those references are our estimates from the dose that saturates a face, whereas the calculation is for its best site. The 12 chances that H₂ or CH₄ reacts at a collision with a metal were 1.6 decades off, too high in 12, which passes (rev-vdW-DF2 was 1.0 decades off, too high in 10, and passes). The 43 full layers' densities were 27% off, which misses. On metals the outcome was right for 42 of 43 molecules that react on heating, and 18 of 27 that leave whole, which misses. Another 5 of its slowest cases hadn't ended. No rate was checked for a precursor of Mo, Ru or Hf, on a native oxide, or for any precursor on a layer. The Si₃N₄ slab isn't in its lowest form. The values here count from the slab as it was prepared, unless they say otherwise.", "definitions": "Energies are electronic ones, in eV, with no zero-point term. A binding energy, a top and a reaction energy count from the surface and the molecule apart, and are negative where they lie lower. A reaction's top is its highest saddle, or what stands in for one, and its products may lie higher still. Its barrier is that top above the whole molecule's bound state, as it's given. No barrier was searched between that state and the gas or a path's start, so the desorption barrier is taken as the binding's size. A reaction's values are those of the site where its path was followed, and its product may lie lower at another. A table of the fastest reaction's rates takes each method's own fastest at each temperature. A star marks what is bound to the surface, and ·H a molecule or ligand that has taken up a hydrogen.", "rates": {"about": "Rates are by transition-state theory, from each named method's energies on r²SCAN+rVV10's structures, with a value for each temperature. The spread is the range of the methods' logarithms. rev-vdW-DF2 and optB88-vdW are close kin, so their agreement shows little. Gases are ideal, with their translation, rigid rotation, symmetry number and spin. Calculated vibrations are r²SCAN+rVV10's harmonic ones, of the whole molecule and of the surface's light atoms that it engages. A small imaginary one counts as real, and any under 50 cm⁻¹ is raised to that. Estimated vibrations come from a rule of ours, which turns a gas's rigid motions into soft vibrations and is fitted to calculated ones, so their prefactors are only typical ones. On 919 calculated states, most of them outside that fit, it misses the free energy's thermal part by 12% on average (about 13-fold in a rate at 280 °C), and by far more with bulky ligands, so it's shifted to match a like calculated state where there is one. Every site is taken to cover 0.2 nm², to match the calculated one, to ignore its neighbours and to trap each molecule that strikes it while it's empty. Desorption follows from that by detailed balance. “At once” marks a constant over kT/h, about 10¹³ s⁻¹, where this theory fails and no spread is given. A reaction's rate is how fast an unreacted site is converted for good, if that were its only reaction. A product can fall back until its by-product leaves, or until a further step uses it up, which is assumed to take a second. Only the time that a site spends unreacted is counted, so a rate can exceed that step's. An H atom that splits off an arriving molecule on a metal is assumed not to return. The rate includes the wait for a molecule, so it can't exceed the collisions, and methods that all reach that limit may still differ on the barrier. Tunnelling, other conformers and a weakly bound molecule's free gliding are left out, so the spread isn't the whole error. These are single steps on an ideal face, and not rates of growth.", "celsius": [150, 250, 350], "pressures_Pa": {"precursor": 10, "co-reactant": 100}}, "surfaces": {"TiN(100)": {"is": "bare TiN(100)", "work_function_eV": {"r²SCAN+rVV10": 2.79}}, "Si₃N₄": {"is": "amorphous Si₃N₄ with 4.3 NH₂ and 4.3 NH per nm²", "note": "This is one patch of 1.2 nm² of one glass, whose sites differ from each other and from other patches'. Its top has tetrahedra that share an edge, which may be unusually reactive.", "slab's_band_edges_from_the_vacuum_eV": {"r²SCAN+rVV10": {"highest_filled": -4.53, "lowest_empty": -0.76}, "HSE06-D3(BJ)": {"highest_filled": -5.15, "lowest_empty": -0.75}}}}, "precursor_on_the_clean_surfaces": {"TiN(100)": {"cell": "1.16 nm², 104 atoms before the gas, 3×3 k-points and 510 eV", "doubts": ["Some of these results are doubtful; see the notes after them."], "whole_molecule": {"held_by": "1 bond between its Mn and the face's N and 1 bond between its C and the face's Ti", "shortest_distances_Å": {"its Mn to the face's N": 1.99, "its C to the face's Ti": 2.59}, "its_most_stretched_bond": "Mn–C, by 91%", "bader_charge_of_the_bound_molecule_e": -0.35, "binding_energy_eV": {"r²SCAN+rVV10": -1.82, "rev-vdW-DF2": -1.76, "optB88-vdW": -2.03, "spread": "0.27 eV (15%)"}, "vibrations": "calculated"}, "fastest_reaction_by_r²SCAN+rVV10_at_250_C": {"doubts": ["Some of these results are doubtful; see the notes after them."], "sort": "scission of one of its C–H bonds on the face's metal atoms", "lengths_at_its_top_Å": {"C–H, parting": 1.69}, "bader_charge_of_the_gas's_atoms_at_its_end_e": -0.69, "vibrations": "calculated and estimated", "log10_prefactor_per_second_at_250_C": 12.3, "notes_on_the_results": {"doubts": ["By r²SCAN+rVV10 at 250 °C its H could return within a second, so its rate holds only if that H is carried off.", "Its product is only a shoulder just past the saddle, and no settled form of it was found.", "On its path the molecule comes near its periodic image, so the values include that contact."]}}, "other_reactions": [{"doubts": ["Some of these results are doubtful; see the notes after them."], "notes_on_the_results": {"doubts": ["One of its bonds parts where no saddle was located, so its saddle is that of another stage.", "On its path the molecule comes near its periodic image, so the values include that contact."]}}], "notes_on_the_results": {"doubts": ["The bound molecule comes within 2.7 Å of its periodic image, so its energy includes that contact.", "The bound molecule has a bond far longer than in the gas (Mn–C, by 91%), so it's only loosely called whole. Its binding, and the barriers that count from it, are those of a molecule that has already opened or partly come apart."]}}}, "co_reactant_on_the_clean_surface": {"TiN(100)": {"cell": "1.16 nm², 104 atoms before the gas, 3×3 k-points and 510 eV", "whole_molecule": {"held_by": "no bond or hydrogen bond, going by distances", "shortest_distances_Å": {"its H to the face's Ti": 2.24}, "bader_charge_of_the_bound_molecule_e": -0.02, "binding_energy_eV": {"r²SCAN+rVV10": -0.18, "rev-vdW-DF2": -0.12, "optB88-vdW": -0.13, "spread": "0.06 eV (33%)"}, "vibrations": "calculated", "desorption": {"log10_rate_constant_per_second": {"r²SCAN+rVV10": ["at once", "at once", "at once"], "rev-vdW-DF2": ["at once", "at once", "at once"], "optB88-vdW": ["at once", "at once", "at once"]}}}, "fastest_reaction_by_r²SCAN+rVV10_at_250_C": {"equation": "H₂ → H* + H*, on the face's metal atoms", "doubts": ["Some of these results are doubtful; see the notes after them."], "sort": "scission of its H–H bond on the face's metal atoms", "lengths_at_its_top_Å": {"H–H, parting": 1.4}, "bader_charge_of_the_gas's_atoms_at_its_end_e": -1.01, "barrier_eV": {"r²SCAN+rVV10": 1.18, "rev-vdW-DF2": 1.27, "optB88-vdW": 1.26, "spread": "0.09 eV (8%)"}, "top_eV": {"r²SCAN+rVV10": 1.01, "rev-vdW-DF2": 1.16, "optB88-vdW": 1.13, "spread": "0.15 eV (15%)"}, "reaction_energy_eV": {"r²SCAN+rVV10": 0.34, "rev-vdW-DF2": 0.64, "optB88-vdW": 0.52, "spread": "0.30 eV (88%)"}, "vibrations": "calculated", "log10_prefactor_per_second_at_250_C": 12.2, "notes_on_the_results": {"doubts": ["By r²SCAN+rVV10 at 250 °C its H could return within a second, so its rate holds only if that H is carried off."]}}, "log10_rate_of_the_fastest_reaction_per_site_per_second": {"r²SCAN+rVV10": [-7.3, -5.1, -3.6], "rev-vdW-DF2": [-9.1, -6.6, -4.8], "optB88-vdW": [-8.8, -6.3, -4.6], "spread": [1.8, 1.2]}, "other_reactions": [{"equation": "H₂ → H* + H*, with one H going to the face's N", "r²SCAN+rVV10": {"top_eV": 0.68, "reaction_energy_eV": 0.59}, "notes_on_the_results": {"doubts": ["At 250 °C its product mostly falls back."]}}]}}, "comparison": {"about": "These are calculated steps on ideal slabs, and no forecast of whether or where a film grows, even where the methods agree. A rule that we built on such steps called 22 of 50 published cases of selective deposition rightly (44%), where always saying “no selectivity” gets 25. What follows comes from the same states as the rates above. The precursor's uptake is how often an empty site gains it for at least a second. Where the bound molecule stays that long, every collision is assumed to count, less any that a calculated saddle before that state turns back. Otherwise it's the collisions times the chance of its likeliest reaction that leaves its central atom there. It has a range where a product can fall back or carry that atom off, or where the whole molecule, if it ignored its neighbours, would fill most sites but leaves within a second, as the further step that uses that state up takes a second or no time. Where r²SCAN+rVV10 has a by-product leave within that second, its calculated exit is the further step, and gives no range.", "log10_of_the_precursor's_uptake_on_TiN(100)_over_that_on_Si₃N₄": {"r²SCAN+rVV10": [0.6, 1.8, 2.7], "rev-vdW-DF2": [0.0, "0.0 to 3.3"], "optB88-vdW": [0.0, 0.0, "0.0 to 1.5"]}, "at_250_C": "By r²SCAN+rVV10, on TiN(100) the precursor is taken up by reacting (Mn(EtCp)₂ → C₁₄H₁₇Mn* + H*, by C–H scission, on the face's metal atoms), at about 10^4 s⁻¹. On TiN(100) that holds only if the H that it loses doesn't return. On Si₃N₄ the precursor is taken up by reacting (N–H* + Mn(EtCp)₂ → N–Mn(EtCp)* + EtCpH), at about 10^2 s⁻¹. Its calculated uptake is at least tenfold faster on TiN(100) by r²SCAN+rVV10, but left undecided between the two by rev-vdW-DF2, but within tenfold on the two by optB88-vdW. It's over 1 s⁻¹ on both by all 3 methods."}, "run_times": {"about": "Measured hours of all the calculations that this pair draws on, most of which other records share. A card is a GPU.", "programs": ["dft", "dft", "PET-MAD-S 1.6.0", "simple-dftd3 1.7"], "r²SCAN+rVV10": {"core_hours": 1426.36}, "rev-vdW-DF2": {"core_hours": 53.0}, "optB88-vdW": {"core_hours": 63.49}, "HSE06-D3(BJ)": {"core_hours": 15.86, "card_hours": 0.01}, "ωB97M-V": {"core_hours": 38.87, "card_hours": 0.01}, "searches, and other runs": {"core_hours": 151.34, "card_hours": 0.05}}}